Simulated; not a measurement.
{"formula": "PrCuIn", "space_group": "P-62m", "property": "phonon spectrum", "method": {"name": "harmonic phonons by finite displacements in r²SCAN", "program": "Our DFT code for the forces and phonopy 4.13 for the interpolation, with our own scripts for the force constants and sums", "known_error": "In our tests on crystals that r²SCAN makes metals without moments, the entropy at 298 K was typically 2% from the measured one and at worst 13% too low (13 crystals), the highest optical frequency at Γ, without any longitudinal shift, typically 4% and at worst 14% (14), and the zone's boundary wasn't tested."}, "notes": ["The force constants are from frozen waves at 6 distinct wavevectors, on a superlattice that is at least 15 Å across.", "The electrons are smeared by 0.15 eV, which weakens any anomaly that comes from the Fermi surface.", "The sums over the modes are given whether or not the crystal survives to each temperature, and leave out anharmonicity, thermal expansion and the electrons' part.", "The sums also lack the part of the 4f electrons that are held in the core.", "The k-points can move a metal's low modes far: in our tests a denser mesh raised one by half in one metal, and made a large imaginary one real in another.", "An instability that the Fermi surface causes between the calculated wavevectors could be missed, as could a weak one to a uniform strain.", "The Debye temperature is that of a Debye spectrum with the same mean frequency, and can lie far from the usual one, which rests on the sound waves.", "The dispersion's lines are in the reciprocal axes of the conventional cell, and run from Γ up to the wave that doubles the primitive cell. A point with * is interpolated, which is least sure for the lowest branches, and can make a real mode imaginary.", "Our tests of these vibrations against measurement had no crystal with a partly filled 4f shell in the core.", "The remaining notes are on the crystal's structure and ground state.", "Pr is calculated as trivalent, with its 4f electrons held in the core, so their moment and levels are left out. Its PAW file is pslibrary's, regenerated with an added f projector that was set by agreement with VASP."], "structure": {"cell": {"a": 7.534, "c": 4.183}, "sites": [["Pr", "3f", 0.4144, 0, 0], ["Cu", "1a", 0, 0, 0], ["Cu", "2d", "1/3", "2/3", 0.5], ["In", "3g", 0.7558, 0, 0.5]], "relaxed_in": "r²SCAN", "starting_structure": "a calculated one from the Materials Project"}, "values": {"has_imaginary_modes": false, "highest_frequency_cm-1": 178, "optical_frequencies_at_gamma_cm-1": [79, 80, 80, 81, 81, 84, 101, 103, 103, 104, 104, 115, 122, 122, 124, 125, 125, 135, 135, 136, 138, 138, 141, 166], "frequencies_at_zone_boundary_cm-1": {"M": [48, 50, 51, 61, 70, 78, 84, 86, 90, 93, 94, 104, 109, 109, 111, 115, 118, 118, 122, 126, 128, 131, 136, 136, 146, 148, 165], "L": [59, 65, 67, 68, 70, 77, 78, 90, 90, 95, 100, 101, 103, 109, 111, 121, 121, 123, 126, 127, 132, 137, 140, 140, 144, 149, 178], "A": [65, 69, 69, 74, 74, 82, 82, 92, 94, 94, 98, 102, 105, 105, 111, 111, 114, 122, 123, 124, 124, 128, 144, 144, 152, 152, 177]}, "dispersion_cm-1": {"(ζ, 0, 0)": {"ζ = 0": [0, 0, 0, 79, 80, 80, 81, 81, 84, 101, 103, 103, 104, 104, 115, 122, 122, 124, 125, 125, 135, 135, 136, 138, 138, 141, 166], "ζ = 1/4*": [26, 30, 46, 67, 75, 75, 80, 86, 90, 96, 101, 105, 106, 109, 116, 117, 119, 120, 124, 126, 128, 131, 135, 139, 143, 145, 166], "ζ = 1/2": [48, 50, 51, 61, 70, 78, 84, 86, 90, 93, 94, 104, 109, 109, 111, 115, 118, 118, 122, 126, 128, 131, 136, 136, 146, 148, 165]}, "(ζ, ζ, 0)": {"ζ = 0": [0, 0, 0, 79, 80, 80, 81, 81, 84, 101, 103, 103, 104, 104, 115, 122, 122, 124, 125, 125, 135, 135, 136, 138, 138, 141, 166], "ζ = 1/3*": [54, 57, 57, 61, 64, 64, 91, 91, 95, 97, 98, 98, 104, 110, 110, 112, 112, 120, 120, 122, 132, 132, 135, 141, 146, 146, 165], "ζ = 1/2": [48, 50, 51, 61, 70, 78, 84, 86, 90, 93, 94, 104, 109, 109, 111, 115, 118, 118, 122, 126, 128, 131, 136, 136, 146, 148, 165]}, "(0, 0, ζ)": {"ζ = 0": [0, 0, 0, 79, 80, 80, 81, 81, 84, 101, 103, 103, 104, 104, 115, 122, 122, 124, 125, 125, 135, 135, 136, 138, 138, 141, 166], "ζ = 1/4": [47, 47, 66, 75, 75, 77, 77, 80, 89, 95, 95, 103, 103, 108, 108, 116, 116, 123, 128, 128, 135, 136, 136, 136, 146, 146, 171], "ζ = 1/2": [65, 69, 69, 74, 74, 82, 82, 92, 94, 94, 98, 102, 105, 105, 111, 111, 114, 122, 123, 124, 124, 128, 144, 144, 152, 152, 177]}}, "density_of_states": {"bin_width_cm-1": 10, "percent_of_modes": [0, 0, 0, 1, 2, 4, 7, 9, 8, 8, 11, 13, 12, 13, 8, 0, 1, 2]}, "mean_frequency_cm-1": 106, "mean_frequency_by_element_cm-1": {"Pr": 95, "Cu": 118, "In": 105}, "debye_temperature_of_the_mean_frequency_K": 204, "widest_gap_cm-1": 13, "branch_groups": [{"branches": 26, "range_cm-1": [0, 152], "kinetic_energy_percent": {"Pr": 35, "In": 33, "Cu": 32}}, {"branches": 1, "range_cm-1": [165, 178], "kinetic_energy_percent": {"Cu": 66, "In": 32}}], "zero_point_energy_meV_per_atom": 19.7, "vibrational_free_energy_meV_per_atom": {"50 K": 19, "100 K": 12, "200 K": -15, "298 K": -55, "600 K": -220, "1000 K": -499}, "vibrational_entropy_J_per_K_mol_atoms": {"50 K": 6.4, "100 K": 18.1, "200 K": 33.6, "298 K": 43.2, "600 K": 60.4, "1000 K": 73.1}, "isochoric_heat_capacity_J_per_K_mol_atoms": {"50 K": 12.4, "100 K": 20.4, "200 K": 23.7, "298 K": 24.4, "600 K": 24.8, "1000 K": 24.9}, "isochoric_specific_heat_at_298_K_J_per_g_K": 0.229, "mean_on_site_force_constant_N_per_m": {"Pr": 84, "Cu": 55, "In": 81}, "rms_displacement_along_one_axis_at_298_K_Å": {"Pr": 0.094, "Cu": 0.108, "In": 0.094}, "rms_displacement_along_one_axis_at_0_K_Å": {"Pr": 0.038, "Cu": 0.05, "In": 0.04}, "rms_displacement_by_axis_at_298_K_Å": {"Pr": {"c": 0.097, "perpendicular to c": 0.093}, "Cu": {"c": 0.11, "perpendicular to c": 0.106}, "In": {"c": 0.097, "perpendicular to c": 0.092}}}, "ground_state": {"method": "r²SCAN", "program": "our DFT code", "energy_above_hull_meV_per_atom": 0, "magnetic_order_without_4f_moments": "none"}, "notes_on_the_results": {"notes": ["The zone's boundary is listed only where a wave doubles the cell. The softest mode there has 57% of its kinetic energy on Pr, 22% on In and 21% on Cu, and moves the atoms mostly perpendicular to c. Pr moves furthest."]}, "run_times": {"this_property": ["Our DFT code, r²SCAN single point (9 atoms, 576 k-points): 65 s on 4 vCPUs (Intel Xeon).", "Our DFT code, r²SCAN single point, 39 runs: from 26 s (9 atoms, 576 k-points) to 12 min (36 atoms, 144 k-points) on 16 vCPUs, summing to 2.3 h.", "phonopy, phonon spectrum and thermal properties from given force constants (9 atoms): 2 s on 4 vCPUs (AMD EPYC).", "phonopy, phonon density of states from given force constants (9 atoms): 2 s on 4 vCPUs (AMD EPYC).", "phonopy, phonon dispersion from given force constants (9 atoms): 2 s on 4 vCPUs (AMD EPYC).", "Together these used 36 vCPU-hours."]}}